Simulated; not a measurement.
{"formula": "PbOsO3", "space_group": "Fd-3m", "property": "orbital make-up of the electronic states", "method": {"name": "r²SCAN, with Löwdin's projections of the states", "program": "our DFT code", "known_error": "In our tests on 61 crystals, our DFT code and VASP agreed within 0.05 eV on a centre and 1 point on a share nine times in ten, but another choice of orbitals often changes a share by 10 to 60% of itself, and typically moves a centre by 0.1 eV, or by 0.3 for an early metal's d and 0.7 for a metal's p."}, "notes": ["Our DFT code projects the states on free atoms' orbitals, made orthogonal by Löwdin's method, and our own script averages over energy, so counts and shares are approximate.", "A shell's centre is the mean energy of the middle 80% of its filled states, over all its element's atoms, and its marks are the means around their 10% and 90% points. Its count includes its share of the bonds, so a formally empty shell has one too.", "What a shell has below the lowest energy that is counted, as in the 2s bands of N, O and F, is left out, so its count can be short.", "Energies are from the Fermi level, and states are counted down to −12 eV, or −17 for Pb 6s. A shell may have gaps between its marks, so its centre is a mean and needn't be a level. Weight in a distant band can pull a mark far out, and the centre too.", "Densities of states are of both spins, and are converged to about 5%, except beside narrow peaks and in dips. Those at the Fermi level are averaged over about 0.1 eV, so beside a steep edge they take in its tail.", "The rest of the states lies in shells that aren't named, such as most elements' outer s, or in no orbital, as between the atoms. Most metals' empty p shells aren't projected on, so their neighbours' counts and shares take in part of that weight.", "These states are calculated without spin–orbit coupling, which would split Os 5d and Pb 6p.", "The remaining notes are on the crystal's structure and ground state.", "Without a U, r²SCAN can turn an insulating oxide or halide with moments into a metal.", "The magnetic orders were compared without spin–orbit coupling, which is strong on Os, and can change which is lowest.", "r²SCAN can give a metal moments that are too large, or that the real one lacks, and can choose the wrong order."], "caution": "The crystal's structure or ground state is in some doubt; see the notes after the results.", "values": {"filled_shells": {"Pb 6s": {"electrons_per_atom": 1.8, "centre_eV": -7.74, "lower_mark_eV": -9.8, "upper_mark_eV": -3.3}, "Pb 6p": {"electrons_per_atom": 1.3, "centre_eV": -3.7, "lower_mark_eV": -8.4, "upper_mark_eV": -0.6}, "Os 5d": {"electrons_per_atom": 5.5, "centre_eV": -4.38, "lower_mark_eV": -8.6, "upper_mark_eV": -0.7}, "O 2p": {"electrons_per_atom": 4.9, "centre_eV": -5.39, "lower_mark_eV": -8.5, "upper_mark_eV": -2.7}}, "states_at_the_fermi_level_per_eV_per_atom": 0.47, "mean_states_per_eV_per_atom_in_ranges_from_the_fermi_level": {"−1.5 to 0 eV": 0.46, "−0.3 to 0 eV": 0.33, "0 to 0.3 eV": 0.54, "0 to 1.5 eV": 0.39}, "shares_at_the_fermi_level_percent": {"Os 5d": 61, "O 2p": 21, "Pb 6p": 14, "Pb 6s": 2, "the rest": 2}, "states_at_the_fermi_level_per_eV_per_atom_of_its_element": {"Pb 6s": 0.04, "Pb 6p": 0.33, "Os 5d": 1.42, "O 2p": 0.16}}, "structure": {"origin_choice": 2, "cell": {"a": 10.342}, "sites": [["Pb", "16c", 0, 0, 0], ["Os", "16d", 0.5, 0.5, 0.5], ["O", "48f", 0.4308, 0.125, 0.125]], "relaxed_in": "r²SCAN", "starting_structure": "a calculated one from the Materials Project"}, "ground_state": {"method": "r²SCAN", "program": "our DFT code", "energy_above_hull_meV_per_atom": 71, "magnetic_order": "antiferromagnetic"}, "notes_on_the_results": {"notes": ["Within 1.5 eV of the Fermi level the density of states, per eV and atom and averaged over about 0.1 eV, is highest (0.82) at −1.30 eV. It stays above half of that from −1.58 to −0.73 eV, which reaches beyond those 1.5 eV. Within 1.5 eV of the Fermi level it is lowest (0.044) at −0.40 eV.", "The remaining notes are on the crystal's structure and ground state.", "In its magnetic order, a distortion shifts atoms by up to 0.06 Å, which is averaged out in the structure that is given."]}, "run_times": {"this_property": ["Our DFT code, r²SCAN single point with density of states (40 atoms, 100 k-points, 567-point k-mesh for the density of states, spin-polarised): 3.5 min on 16 vCPUs (AMD EPYC)."]}}